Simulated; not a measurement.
{"formula": "Tl5Te2Cl", "space_group": "I4/mcm", "property": "lattice thermal conductivity", "of": {"temperature_K": 300}, "method": {"name": "harmonic phonons by finite displacements in r²SCAN+rVV10", "program": "Our DFT code for the forces and phonopy 4.13 for the interpolation, with our own scripts for the force constants and sums", "known_error": "In our tests of r²SCAN, 11 of 136 crystals with a measured structure had an imaginary mode, and in 7 crystals whose lowest mode was at 20i to 73i cm⁻¹, VASP's lay within 9 cm⁻¹ of it."}, "notes": ["Wavevectors q are in the reciprocal axes of the conventional cell.", "The vibrations are calculated without spin–orbit coupling, which can shift them with such heavy atoms.", "The remaining notes are on the crystal's structure and ground state.", "The ground state's two gaps alone don't show whether spin–orbit coupling has inverted the bands."], "caution": "Some of these results are doubtful; see the notes after them.", "values": {"conductivity_W_per_m_K": null}, "structure": {"cell": {"a": 8.999, "c": 12.658}, "sites": [["Tl", "4c", 0, 0, 0], ["Tl", "16l", 0.1487, 0.6487, 0.1564], ["Te", "8h", 0.3448, 0.8448, 0], ["Cl", "4a", 0, 0, 0.25]], "relaxed_in": "r²SCAN+rVV10", "starting_structure": "a calculated one from the Materials Cloud three-dimensional crystals database, as copied in the data set Massive Atomic Diversity"}, "ground_state": {"method": "r²SCAN+rVV10", "program": "our DFT code", "energy_above_hull_meV_per_atom": 8, "magnetic_order": "none"}, "notes_on_the_results": {"notes": ["No conductivity was calculated, since the Boltzmann equation needs every phonon to be real.", "With so small a gap the electrons are smeared by 0.15 eV, as a metal's are, which can put some of them across it.", "There are imaginary modes at 2 of the 4 wavevectors that were calculated. The lowest calculated mode is 20i cm⁻¹ at the zone-boundary point q = (0, 0, 1). It has 88% of its kinetic energy on Tl and 12% on Cl. Cl moves furthest. So the crystal would probably distort at 0 K, unless zero-point motion prevents it. Heat can make such a structure stable, which harmonic phonons can't show.", "The remaining notes are on the crystal's structure and ground state.", "Another structure of this formula, one built by analogy with a form of Tl₅Se₂Cl, in space group P4/ncc, lies 6 meV per atom below the crystal.", "In r²SCAN+rVV10, a gap as narrow as this crystal's is often half the real one, or less."]}, "run_times": {"this_property": ["Our DFT code, r²SCAN+rVV10 single point, 51 runs: from 10 s (16 atoms, 128 k-points) to 5.0 min (32 atoms, 256 k-points) on 16 vCPUs, summing to 90 min.", "phonopy, phonon spectrum and thermal properties from given force constants (16 atoms): 3 s on 4 vCPUs (AMD EPYC).", "phonopy, phonon density of states from given force constants (16 atoms): 3 s on 4 vCPUs (AMD EPYC).", "Together these used 24 vCPU-hours."]}}